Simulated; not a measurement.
{"material": "amorphous Ta₂O₅", "defect": "Fe in place of Ta", "method": "These results are calculated by density functional theory, in the hybrid HSE06 unless a key names another functional. The film is modelled by 6 periodic cells, with no surface, which were chosen from 8 for a low energy and a wide gap. First the learned potential PET-MAD-S 1.6 quenched them from the melt at about 70 K/ps, with springs to keep hot anions from pairing. r²SCAN then aged each by keeping whichever of over 100 local disturbances lowered it, and r²SCAN+rVV10 relaxed it to zero stress. Plain r²SCAN then relaxed its atoms once more. Each site is a random Ta atom of a cell. The film only relaxes about the defect, and isn't melted or annealed with it, so an impurity that was there during growth may be bonded otherwise. Our plane-wave PAW DFT code relaxed each charge at fixed volume and spin, first in r²SCAN (500 eV) from distorted starts and from the neighbouring charges' structures, and then in HSE06 (450 eV) from the best of those, at Γ. Spin–orbit coupling and zero-point motion are left out. Charged cells have Kumagai and Oba's correction, and vertical levels that of Gake et al., both in our own code, with the film's dielectric constants from perturbation theory in r²SCAN, at Γ in one to three of its cells.", "known_error": "In our tests, mostly on vacancies, H and main-group guests in oxides and nitrides, a site's thermodynamic level in HSE06 moved by 0.05 eV in VASP at the same structures (root mean square), by 0.2 in a cell four times as large, and by 0.2 with 60% more starts, which moved a mean of six sites by 0.1. Most hardly moved, and a few by 1 eV or more. Those starts moved HSE06's vertical levels by 0.4 eV, and formation energies in both HSE06 and r²SCAN by 0.2, apart from two sites in Si₃N₄. Where we compared them, HSE06's gaps of such cells lay from about 1.5 eV under measured ones (SiO₂ and AlN) to about 1 over (Nb₂O₅), so whether a level near an edge is in a real film's gap isn't settled.", "check_against_measurements": "In HSE06, eleven vertical levels in amorphous oxides were 0.9 eV from measured absorption, photoemission and detrapping energies (root mean square), which misses our bar of 0.6, though an absorption also has the attraction that these leave out. The error in a change was 1.2 eV, against 2.1 for predicting none. HSE06's thermodynamic levels in two silicate glasses failed against redox potentials in melts: under 80% of pairs were in order, and changes were worse than predicting none. A melt compensates each charge and these cells don't, and the errors follow the defect's charge, by about 1 eV for each unit.", "definitions": "A level is the Fermi level at which two relaxed charges are equal in energy, whatever barrier lies between them. A vertical level keeps the atoms of its first charge, and has no attraction between electron and hole. Each method's edges are its own highest filled and lowest empty levels of the same cell with nothing added. They can be tail states, and they and the film's own traps can lie on the miscoordinated atoms that a fast quench leaves. U is the level at which a charge gains an electron less that at which it loses one. It is given only at sites where every carrier is on or beside the defect, and the spin on the Fe changes in both steps with no bond between anions made or broken, so its mean needn't be the difference of the mean levels. A carrier counts as spread if under about half of it lies in a sphere of 15 atoms' volume. So small a cell can't hold a shallow, hydrogen-like state. A state with no unpaired electron is spin-restricted. Each method has its own state of each charge, which is the lowest that it found, except that one with a spread carrier has to be 0.7 eV lower to count, and one with a carrier trapped elsewhere 0.5 eV. Charges that weren't tried can be lower, as the film itself can trap further carriers. A bond is any contact within 0.45 Å of the covalent radii's sum that no third atom bridges at over 80°. Formation energies have the Fermi level at the method's own valence edge, and exchange atoms with bcc Fe and bcc Ta. They leave out what the glass itself gained, where undoing the defect shows a gain. If the Fe held all the change, its formal valence would be the charge plus 5. An atom's spin or share is that in its Voronoi cell.", "charges_tried": ["0", "−1", "−2", "−3", "−4"], "site": "1 of 6", "place_angstrom": [2.92, 6.97, 6.23], "bonds_of_the_Ta_that_was_there_in_r2scan": "O at 1.84, O at 1.86, O at 1.95, O at 2.10, O at 2.12, O at 2.16 Å", "the_host_cells_atoms_by_number_of_bonds_in_r2scan": {"O": {"2": 53, "3": 22}, "Ta": {"5": 9, "6": 20, "7": 1}}, "structure_before_relaxing_made_from_the_r2scan_host": {"lattice_angstrom": [[11.413, -0.349, -0.217], [-0.349, 11.32, 0.13], [-0.217, 0.13, 11.125]], "positions_angstrom": {"O1": [8.39, 8.03, 9.64], "O2": [5.21, 3.06, 1.51], "O3": [7.69, 10.3, 8.72], "O4": [4.25, 1.83, 8.13], "O5": [6.27, 1.08, 4.28], "O6": [5.85, 6.81, 9.1], "O7": [4.13, 5.44, 6.31], "O8": [10.69, 1.02, 4.06], "O9": [8.63, 0.53, 6.04], "O10": [5.92, 9.08, 10.5], "O11": [3.2, 9.25, 10.87], "O12": [-0.06, 3.34, 7.17], "O13": [9.57, 10.36, 0.02], "O14": [6.86, 10.73, 1.04], "O15": [0.57, 10.47, 2.25], "O16": [1.5, 1.7, 1.94], "O17": [8.65, 8.27, 1.44], "O18": [6.28, 3.87, 9.94], "O19": [6.14, 5.51, 0.68], "O20": [3.11, 7.39, 8.04], "O21": [9.28, 5.94, 2.8], "O22": [1.87, -0.03, 10.65], "O23": [9.98, 3.54, 9.46], "O24": [7.25, 4.32, 3.04], "O25": [9.88, 3.52, 2.8], "O26": [8.43, 2.85, 4.96], "O27": [3.79, 1.83, 3.54], "O28": [4.26, 0.06, 5.82], "O29": [0.79, 9.4, 8.11], "O30": [2.76, 4.32, 2.14], "O31": [4.85, 0.27, 10.2], "O32": [7.99, 2.65, 7.74], "O33": [5.07, 8.6, 1.82], "O34": [8.62, 4.3, 0.26], "O35": [10.56, 4.83, 5.13], "O36": [10.38, 7.06, 7.51], "O37": [-0.1, 9.56, 10.89], "O38": [4.64, -0.11, 1.82], "O39": [7.36, 7.9, 7.12], "O40": [9.51, 7.58, 5.26], "O41": [2.03, 5.76, 4.74], "O42": [10.84, 8.05, 3.03], "O43": [1.51, 5.67, 7.2], "O44": [3.31, 2.27, -0.01], "O45": [3.38, 6.04, 10.67], "O46": [-0.06, 10.22, 5.11], "O47": [5.37, 9.81, 4.08], "O48": [7.79, 2.05, 1.37], "O49": [1.08, 4.5, 9.56], "O50": [0.58, 5.94, 2.25], "O51": [5.66, 3.14, 6.14], "O52": [4.26, 6.37, 3.05], "O53": [8.23, 5.36, 8.29], "O54": [10.3, 0.76, 1.53], "O55": [6.51, 0.71, 7.27], "O56": [1.75, 1.97, 8.68], "O57": [1.31, 8.18, 5.63], "O58": [0.87, 3.44, 4.14], "O59": [4.16, 7.89, 5.22], "O60": [0.0, 1.75, 10.65], "O61": [-0.08, 3.71, 1.16], "O62": [7.08, 7.5, 3.71], "O63": [2.76, 10.75, 8.67], "O64": [1.24, 7.51, 9.92], "O65": [10.34, 6.47, 0.13], "O66": [8.16, 1.45, 9.95], "O67": [2.15, 7.98, 2.87], "O68": [8.76, 9.84, 3.85], "O69": [7.89, 5.47, 5.55], "O70": [9.85, 9.88, 6.76], "O71": [5.2, 9.53, 7.87], "O72": [10.32, 0.97, 8.2], "O73": [2.59, 10.44, 4.03], "O74": [3.85, 4.58, 8.75], "O75": [2.52, 3.27, 6.22], "Ta76": [1.1, 9.34, 3.69], "Ta77": [3.37, 2.61, 1.91], "Ta78": [4.61, 0.02, 3.74], "Ta79": [1.64, 9.44, 9.86], "Ta80": [-0.04, 2.52, 2.77], "Ta81": [3.16, 1.22, 9.7], "Ta82": [8.88, 4.51, 4.22], "Ta83": [5.29, 7.96, 3.55], "Ta84": [5.01, 10.03, 0.52], "Ta85": [5.13, 5.49, 10.12], "Ta86": [-0.27, 8.85, 6.7], "Ta87": [9.63, 10.88, 5.09], "Ta88": [9.72, 8.22, -0.1], "Ta89": [4.08, 3.7, 7.03], "Ta90": [6.92, 3.82, 1.33], "Ta91": [0.11, 2.85, 9.08], "Ta92": [0.8, 4.33, 5.88], "Ta93": [10.36, 4.92, 1.32], "Ta94": [4.39, 11.24, 7.65], "Ta95": [8.16, 3.8, 9.28], "Ta96": [2.38, 6.06, 2.94], "Ta97": [8.63, 6.63, 6.84], "Ta98": [8.56, 0.57, 0.56], "Ta99": [8.53, 0.69, 8.09], "Ta100": [6.61, 8.67, 8.83], "Ta101": [0.32, 0.05, 0.55], "Ta102": [9.0, 7.9, 3.32], "Ta103": [2.12, 6.02, 9.21], "Ta104": [7.01, 1.89, 5.72], "Fe105": [2.92, 6.97, 6.23]}}, "gap_in_hse06_ev": 4.85, "gap_in_r2scan_ev": 3.75, "levels": [{"charges": "0/−1", "above_valence_edge_in_hse06_ev": 1.37, "below_conduction_edge_in_hse06_ev": 3.49, "above_valence_edge_in_r2scan_ev": 1.18}, {"charges": "−1/−2", "above_valence_edge_in_hse06_ev": 1.69, "below_conduction_edge_in_hse06_ev": 3.17, "above_valence_edge_in_r2scan_ev": 1.54}, {"charges": "−2/−3", "above_valence_edge_in_hse06_ev": 3.55, "below_conduction_edge_in_hse06_ev": 1.3, "above_valence_edge_in_r2scan_ev": 3.05}, {"charges": "−3/−4", "above_valence_edge_in_hse06_ev": 4.59, "below_conduction_edge_in_hse06_ev": 0.27, "above_valence_edge_in_r2scan_ev": 3.74, "notes_on_hse06": ["Here a carrier lies mainly on the film's atoms beyond the defect's first neighbours at charge −4, in a trap that the film has anyway or that the defect made."]}], "vertical_levels": [{"from_charge": "0", "to_charge": "−1", "above_valence_edge_in_hse06_ev": 2.86, "below_conduction_edge_in_hse06_ev": 1.99}, {"from_charge": "−1", "to_charge": "0", "above_valence_edge_in_hse06_ev": 0.27, "below_conduction_edge_in_hse06_ev": 4.58}, {"from_charge": "−1", "to_charge": "−2", "above_valence_edge_in_hse06_ev": 3.33, "below_conduction_edge_in_hse06_ev": 1.52}, {"from_charge": "−2", "to_charge": "−1", "above_valence_edge_in_hse06_ev": 0.42, "below_conduction_edge_in_hse06_ev": 4.44}, {"from_charge": "−2", "to_charge": "−3", "above_valence_edge_in_hse06_ev": 5.02, "below_conduction_edge_in_hse06_ev": -0.17, "notes_on_hse06": ["Here it lies within the conduction band."]}, {"from_charge": "−3", "to_charge": "−2", "above_valence_edge_in_hse06_ev": 2.45, "below_conduction_edge_in_hse06_ev": 2.4}], "u_by_charge_in_hse06_ev": {"−1": 0.32, "−2": 1.87}, "states_in_hse06": [{"charge": "0", "unpaired_electrons": 3, "carriers": "on or beside the defect", "lowest_of_the_charges_tried_at_fermi_levels": "below 1.37 eV", "formation_energy_in_r2scan_ev": 7.39, "bonds_of_the_added_Fe": "O at 1.67, O at 1.69, O at 1.70, O at 1.93, O at 2.01 Å", "atoms_with_most_spin": [{"atom": "Fe105", "spin": 2.56}, {"atom": "O59", "spin": 0.23, "from_the_added_atom_angstrom": 1.7, "bonds": "Fe at 1.67, Ta at 2.12 Å"}], "other_minima": [{"uncorrected_energy_over_this_in_hse06_ev": 0.13, "unpaired_electrons": 3}], "unpaired_electrons_tried_in_either_method": [1, 3], "starts": {"HSE06": 3, "r²SCAN": 10}, "largest_force_ev_per_angstrom": 0.054, "relaxed_positions_of_atoms_that_moved_over_0.15_angstrom": {"O7": [4.3, 5.28, 6.27], "O8": [10.55, 1.1, 3.99], "O20": [3.35, 7.16, 7.86], "O42": [10.76, 8.17, 2.94], "O43": [1.73, 5.59, 7.15], "O46": [-0.14, 10.38, 5.07], "O47": [5.12, 9.68, 4.25], "O57": [1.03, 8.29, 5.45], "O59": [4.04, 7.62, 5.35], "O64": [1.38, 7.53, 9.73], "O73": [2.45, 10.53, 4.04], "Ta89": [4.04, 3.48, 7.13], "Fe105": [3.17, 6.54, 6.29]}}, {"charge": "−1", "unpaired_electrons": 4, "carriers": "on or beside the defect", "lowest_of_the_charges_tried_at_fermi_levels": "above 1.37 eV and below 1.69 eV", "formation_energy_in_r2scan_ev": 8.57, "correction_included_in_hse06_ev": 0.16, "bonds_of_the_added_Fe": "O at 1.72, O at 1.76, O at 1.92, O at 1.92, O at 1.99 Å", "atoms_with_most_spin": [{"atom": "Fe105", "spin": 3.39}, {"atom": "O59", "spin": 0.23, "from_the_added_atom_angstrom": 1.7, "bonds": "Fe at 1.72, Ta at 2.02 Å"}, {"atom": "O7", "spin": 0.16, "from_the_added_atom_angstrom": 1.9, "bonds": "Ta at 1.81, Fe at 1.92 Å"}, {"atom": "O20", "spin": 0.11, "from_the_added_atom_angstrom": 1.8, "bonds": "Fe at 1.76, Ta at 2.00 Å"}], "unpaired_electrons_tried_in_either_method": [0, 2, 4], "starts": {"HSE06": 1, "r²SCAN": 13}, "largest_force_ev_per_angstrom": 0.038, "relaxed_positions_of_atoms_that_moved_over_0.15_angstrom": {"O7": [4.32, 5.25, 6.25], "O8": [10.57, 1.09, 3.99], "O20": [3.24, 7.24, 7.92], "O31": [4.81, 0.25, 10.35], "O42": [10.74, 8.18, 2.95], "O43": [1.65, 5.66, 7.14], "O46": [-0.12, 10.37, 5.08], "O47": [5.18, 9.74, 4.24], "O51": [5.64, 2.98, 6.15], "O57": [1.04, 8.27, 5.43], "O59": [4.03, 7.71, 5.33], "Ta83": [5.21, 7.92, 3.7], "Fe105": [3.02, 6.67, 6.26]}}, {"charge": "−2", "unpaired_electrons": 5, "carriers": "on or beside the defect", "lowest_of_the_charges_tried_at_fermi_levels": "above 1.69 eV and below 3.55 eV", "formation_energy_in_r2scan_ev": 10.11, "correction_included_in_hse06_ev": 0.43, "bonds_of_the_added_Fe": "O at 1.83, O at 1.88, O at 1.91, O at 2.10, O at 2.17 Å", "atoms_with_most_spin": [{"atom": "Fe105", "spin": 4.23}, {"atom": "O59", "spin": 0.19, "from_the_added_atom_angstrom": 1.8, "bonds": "Fe at 1.83, Ta at 1.88 Å"}, {"atom": "O20", "spin": 0.17, "from_the_added_atom_angstrom": 1.9, "bonds": "Fe at 1.88, Ta at 1.89 Å"}, {"atom": "O7", "spin": 0.14, "from_the_added_atom_angstrom": 1.9, "bonds": "Ta at 1.81, Fe at 1.91 Å"}], "other_minima": [{"uncorrected_energy_over_this_in_hse06_ev": 0.28, "unpaired_electrons": 5}], "unpaired_electrons_tried_in_either_method": [1, 3, 5], "starts": {"HSE06": 2, "r²SCAN": 13}, "largest_force_ev_per_angstrom": 0.034, "relaxed_positions_of_atoms_that_moved_over_0.15_angstrom": {"O7": [4.32, 5.32, 6.31], "O42": [10.77, 8.17, 2.97], "O57": [1.1, 8.27, 5.45], "Fe105": [3.11, 6.8, 6.26]}}, {"charge": "−3", "unpaired_electrons": 4, "carriers": "on or beside the defect", "lowest_of_the_charges_tried_at_fermi_levels": "above 3.55 eV and below 4.59 eV", "formation_energy_in_r2scan_ev": 13.16, "correction_included_in_hse06_ev": 0.74, "bonds_of_the_added_Fe": "O at 1.91, O at 2.11, O at 2.13, O at 2.25, O at 2.25 Å", "atoms_with_most_spin": [{"atom": "Fe105", "spin": 3.7}], "other_minima": [{"uncorrected_energy_over_this_in_hse06_ev": 0.06, "unpaired_electrons": 4}], "unpaired_electrons_tried_in_either_method": [0, 2, 4], "starts": {"HSE06": 2, "r²SCAN": 16}, "largest_force_ev_per_angstrom": 0.042, "relaxed_positions_of_atoms_that_moved_over_0.15_angstrom": {"O2": [5.18, 3.18, 1.31], "O4": [4.26, 1.67, 8.18], "O7": [4.33, 5.41, 6.41], "O8": [10.53, 1.07, 4.0], "O16": [1.59, 1.85, 2.17], "O20": [2.74, 7.77, 8.46], "O22": [1.8, -0.29, 10.42], "O27": [3.96, 1.92, 3.45], "O29": [0.63, 9.5, 8.14], "O37": [-0.19, 9.36, 10.83], "O42": [10.76, 8.23, 2.96], "O43": [1.61, 5.69, 7.31], "O44": [3.22, 2.02, 0.05], "O46": [-0.12, 10.39, 5.08], "O57": [1.12, 8.36, 5.49], "O58": [0.75, 3.44, 4.23], "O59": [4.29, 7.91, 5.3], "O60": [0.09, 1.63, 10.68], "O63": [2.86, 10.6, 8.57], "O64": [1.05, 7.24, 10.13], "Ta79": [1.78, 9.01, 9.66], "Ta81": [3.13, 1.0, 9.71], "Ta83": [5.25, 7.98, 3.74], "Ta101": [0.34, -0.21, 0.37]}}, {"charge": "−4", "unpaired_electrons": 3, "carriers": "some trapped elsewhere in the film", "lowest_of_the_charges_tried_at_fermi_levels": "above 4.59 eV", "formation_energy_in_r2scan_ev": 16.9, "correction_included_in_hse06_ev": 1.02, "bonds_of_the_added_Fe": "O at 1.91, O at 2.12, O at 2.13, O at 2.26, O at 2.26, O at 2.35 Å", "atoms_with_most_spin": [{"atom": "Fe105", "spin": 3.7}, {"atom": "Ta102", "spin": -0.33, "from_the_added_atom_angstrom": 6.2, "bonds": "O at 1.90, O at 1.98, O at 1.99, O at 2.05, O at 2.05, O at 2.08 Å"}, {"atom": "Ta82", "spin": -0.23, "from_the_added_atom_angstrom": 6.1, "bonds": "O at 1.91, O at 1.92, O at 1.94, O at 2.02, O at 2.04, O at 2.08 Å"}], "other_minima": [{"uncorrected_energy_over_this_in_hse06_ev": 0.0, "unpaired_electrons": 5}], "unpaired_electrons_tried_in_either_method": [1, 3, 5], "starts": {"HSE06": 4, "r²SCAN": 16}, "largest_force_ev_per_angstrom": 0.01, "relaxed_positions_of_atoms_that_moved_over_0.15_angstrom": {"O7": [4.32, 5.44, 6.41], "O8": [10.5, 1.04, 3.98], "O16": [1.57, 1.82, 2.15], "O20": [2.73, 7.79, 8.47], "O21": [9.36, 5.91, 2.67], "O22": [1.8, -0.26, 10.46], "O27": [3.92, 1.92, 3.5], "O29": [0.6, 9.53, 8.19], "O33": [4.96, 8.64, 1.94], "O37": [-0.17, 9.36, 10.89], "O43": [1.61, 5.69, 7.3], "O44": [3.23, 2.06, 0.04], "O46": [-0.12, 10.39, 5.12], "O57": [1.13, 8.37, 5.57], "O60": [0.06, 1.61, 10.65], "O63": [2.86, 10.63, 8.59], "O64": [1.07, 7.25, 10.15], "O65": [10.26, 6.34, 0.03], "Ta79": [1.77, 9.03, 9.68], "Ta81": [3.11, 1.02, 9.72], "Ta82": [8.96, 4.66, 4.2], "Ta83": [5.24, 7.98, 3.74], "Ta101": [0.32, -0.2, 0.41]}}]}